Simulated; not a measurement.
{"formula": "In8Se", "space_group": "I4/mmm", "property": "orbital make-up of the electronic states", "method": {"name": "r²SCAN, with Löwdin's projections of the states", "program": "our DFT code", "known_error": "In our tests on 61 crystals, our DFT code and VASP agreed within 0.05 eV on a centre and 1 point on a share nine times in ten, but another choice of orbitals often changes a share by 10 to 60% of itself, and typically moves a centre by 0.1 eV, or by 0.3 for an early metal's d and 0.7 for a metal's p."}, "notes": ["Our DFT code projects the states on free atoms' orbitals, made orthogonal by Löwdin's method, and our own script averages over energy, so counts and shares are approximate.", "A shell's centre is the mean energy of the middle 80% of its filled states, over all its element's atoms, and its marks are the means around their 10% and 90% points. Its count includes its share of the bonds, so a formally empty shell has one too.", "Energies are from the Fermi level, and states are counted down to −17 eV. A shell may have gaps between its marks, so its centre is a mean and needn't be a level. Weight in a distant band can pull a mark far out, and the centre too.", "Densities of states are of both spins, and are converged to about 5%, except beside narrow peaks and in dips. Those at the Fermi level are averaged over about 0.1 eV, so beside a steep edge they take in its tail.", "The rest of the states lies in shells that aren't named, such as most elements' outer s, or in no orbital, as between the atoms.", "These states are calculated without spin–orbit coupling, which would split In 5p and Se 4p."], "values": {"filled_shells": {"In 5s": {"electrons_per_atom": 1.4, "centre_eV": -4.4, "lower_mark_eV": -7.9, "upper_mark_eV": -1.2}, "In 5p": {"electrons_per_atom": 1.6, "centre_eV": -3.59, "lower_mark_eV": null, "upper_mark_eV": -0.5}, "Se 4p": {"electrons_per_atom": 4.4, "centre_eV": -3.07, "lower_mark_eV": -6.4, "upper_mark_eV": -0.9}}, "states_at_the_fermi_level_per_eV_per_atom": 0.45, "mean_states_per_eV_per_atom_in_ranges_from_the_fermi_level": {"−1.5 to 0 eV": 0.46, "−0.3 to 0 eV": 0.44, "0 to 0.3 eV": 0.4, "0 to 1.5 eV": 0.43}, "shares_at_the_fermi_level_percent": {"In 5p": 67, "In 5s": 21, "Se 4p": 8, "the rest": 3}, "states_at_the_fermi_level_per_eV_per_atom_of_its_element": {"In 5s": 0.11, "In 5p": 0.34, "Se 4p": 0.34}}, "structure": {"cell": {"a": 11.672, "c": 3.499}, "sites": [["In", "8h", 0.3472, 0.3472, 0], ["In", "8i", 0.3342, 0, 0], ["Se", "2a", 0, 0, 0]], "relaxed_in": "r²SCAN", "starting_structure": "a calculated one from the Alexandria database"}, "ground_state": {"method": "r²SCAN", "program": "our DFT code", "energy_above_hull_meV_per_atom": 114, "magnetic_order": "none"}, "notes_on_the_results": {"notes": ["Part of In 5p lies far down, among the s bands, which pull its lower mark down to −8.4 eV, so that isn't given as a value.", "Within 1.5 eV of the Fermi level the density of states, per eV and atom and averaged over about 0.1 eV, is highest (0.58) at −1.00 eV. Within 1.5 eV of the Fermi level it is lowest (0.37) at the lower end of that range."]}, "run_times": {"this_property": ["Our DFT code, r²SCAN single point with density of states (9 atoms, 11×11×11 k-mesh, 20×20×20 k-mesh for the density of states): 86 s on 16 vCPUs (AMD EPYC)."]}}